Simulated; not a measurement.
{"material": "amorphous SiO₂/largely crystalline HfO₂ with an oxide layer of 75% Ga and 25% Tl", "family": "dipole layers between amorphous silica and largely crystalline hafnia", "design": {"dopant": "Tl", "codopant": "Ga", "share": 75}, "added_cations_1e14_per_cm2": {"Ga": 5.44, "Tl": 1.81}, "method": "Learned potentials made this structure. NEP89 quenched the two films, and PET-MAD relaxed them, and then, with every mass set to 25 u, melted the middle of the stack at 5000 K, held it at 3200 K for 4.5 ps, cooled it to 1400 K in 9 ps and then to 100 K, and relaxed it. r²SCAN at 500 eV (PAW, Γ point, dipole correction) then relaxed it for up to 12 steps, towards 0.12 eV/Å. Atoms tagged 0 stayed where the potentials put them, and those tagged 2 moved as one body. The undoped stacks' and crystalline oxides' values were calculated beforehand in the DFT code, with the same PAW files. A threshold shift is the vacuum step of a blank, which is the same stack with a layer of HfO₂, less this stack's.", "check_against_measurements": "This method missed its check: for six elements, differences between mean shifts were 0.32 V off, where 0.25 was allowed and predicting no change gives 0.44. That supports a large change's direction, and not its size. The other quantities are unchecked. No measured shift was compared for Ga. No measured shift was compared for Tl.", "limits": "There is no silicon channel, gate metal or fixed charge, and the layer was put at the interface by hand. The potentials have no explicit long-range electrostatics. PET-MAD's energies favour large dipoles more than r²SCAN's do, so it probably exaggerates differences between layers. The slab's free faces can set its gap. The melt's height is fixed by an assumed volume for each oxide, which the added thickness mostly repeats.", "note": "This is one small glass. Its step scatters from glass to glass by 0.6 to 1.2 V, depending on the layer, so only the mean of many is a prediction. A state's shares are as the DFT code divides it among the atoms, and another division would give other shares.", "zero_of_the_shifts": "The blank only adds HfO₂ to HfO₂, which should shift nothing, yet its vacuum step lies 0.26 ± 0.05 V from that of the stack with no layer, for an unknown cause. So the zero of these shifts is unsure by about that much, and those from the blank were mostly more negative than the measured ones.", "threshold_shift_of_all_cells_V": {"mean": -0.435, "standard_error": 0.077, "cells": 125, "mean_from_the_stack_with_no_layer": -0.174}, "r2SCAN": {"vacuum_step_hafnia_less_silica_eV": -1.701, "slab_gap_eV": 3.865, "highest_filled_state_shares": {"Si": 0.04, "O": 0.95, "Hf": 0.0, "Tl": 0.0, "Ga": 0.01}, "lowest_empty_state_shares": {"Si": 0.01, "O": 0.48, "Hf": 0.47, "Tl": 0.01, "Ga": 0.03}, "threshold_shift_V": 0.329, "largest_force_left_eV_per_angstrom": 0.098, "dopants": {"Ga": {"effective_coordination_number": 3.87, "oxygen_bond_angstrom": 1.851, "share_of_its_oxygens_on_Si": 0.63, "share_of_its_oxygens_on_Hf": 0.32}, "Tl": {"effective_coordination_number": 6.11, "oxygen_bond_angstrom": 2.963, "share_of_its_oxygens_on_Si": 0.67, "share_of_its_oxygens_on_Hf": 0.47}}, "Si_O_Si_bridges": 39, "oxygens_on_one_Si": 18, "O_O_bonds": 0}, "structure_from_the_learned_potentials": {"cell_angstrom": [10.5, 10.5, 29.0], "elements": "Si Si Si O Si O Si O O O O Si Si Si Si O O Si O Si Si O O Si O Si O O Si O O Si O Si O Si Si O Si Si Si O O O O O O O O Si O O O O Si O O O O O O O O O O O O O O O O O O Hf Hf O O O O O O O O O Hf O O O O O O O O Hf O O O Hf O Hf O O Hf O Hf Hf Hf O O O Hf O O Hf Hf O O Hf O O Hf Hf O O O Hf Hf O O Hf Hf O Hf O O O O Hf Hf O O Hf O O O Tl Ga Ga Tl Ga O Ga O Ga O O O O Ga O O O", "tags": "101111000111011101011101101001101000010001110000010101001001000001010111211112112111222122212111221211221122222222112222112121111211212112121221111111111111111111", "positions_angstrom": [[1.225, 5.995, 14.012], [4.583, 10.281, 6.308], [4.591, 6.307, 10.594], [1.466, 2.421, 12.49], [7.587, 9.706, 13.387], [8.365, 3.829, 10.269], [7.96, 3.932, 8.693], [3.571, 0.845, 5.55], [2.392, 4.998, 7.812], [5.455, 2.533, 11.65], [5.766, 7.072, 9.767], [6.938, 6.824, 15.682], [2.43, 1.911, 6.067], [3.489, 3.249, 16.438], [4.551, 3.297, 10.526], [3.052, 0.772, 10.094], [4.439, 0.126, 7.911], [1.672, 3.819, 11.752], [9.932, 1.533, 7.566], [9.504, 4.749, 11.015], [9.58, 10.24, 11.063], [4.699, 6.994, 12.076], [4.771, 2.489, 9.088], [6.12, 6.968, 12.868], [5.149, 4.797, 10.516], [3.667, 1.329, 8.712], [3.173, 6.441, 9.902], [2.744, 3.464, 5.638], [8.448, 7.494, 6.864], [8.679, 9.426, 14.534], [4.375, 4.332, 13.439], [3.612, 7.319, 6.595], [1.801, 5.031, 12.855], [7.721, 10.218, 6.126], [0.664, 5.128, 5.946], [2.115, 6.365, 8.643], [6.062, 6.389, 8.333], [9.542, 4.672, 12.62], [2.249, 4.91, 6.187], [8.604, 1.15, 8.42], [9.87, 1.815, 5.962], [2.987, 3.58, 10.808], [9.61, 8.722, 10.498], [9.067, 6.217, 10.438], [9.361, 3.34, 5.625], [0.924, 1.578, 5.497], [7.606, 2.42, 8.235], [9.434, 7.773, 8.142], [8.337, 8.736, 5.824], [9.847, 7.389, 9.65], [4.711, 6.505, 7.473], [2.632, 6.703, 14.658], [7.852, 10.403, 7.739], [0.516, 10.496, 11.663], [9.651, 4.77, 6.368], [9.295, 4.494, 7.941], [0.793, 6.728, 9.443], [6.132, 10.405, 5.781], [3.072, 6.178, 5.538], [4.173, 4.721, 16.196], [4.128, 8.732, 6.008], [7.008, 7.414, 7.558], [8.808, 6.131, 6.034], [6.715, 4.896, 8.323], [2.352, 7.602, 7.604], [0.276, 7.163, 13.446], [8.712, 0.802, 5.383], [3.398, 0.271, 12.845], [2.51, 1.845, 7.694], [9.074, 0.769, 9.898], [5.68, 6.838, 14.499], [0.509, 4.233, 10.668], [8.606, 1.614, 23.544], [3.066, 6.78, 19.374], [8.869, 10.402, 19.44], [6.79, 8.164, 16.515], [4.998, 10.369, 18.048], [8.576, 3.364, 21.589], [0.55, 5.302, 15.336], [9.379, 5.11, 19.985], [0.921, 8.6, 23.617], [2.332, 9.614, 17.548], [4.37, 5.052, 19.844], [1.976, 3.441, 16.918], [4.73, 5.102, 22.074], [8.609, 8.606, 23.553], [8.573, 10.353, 21.597], [1.949, 8.483, 19.707], [5.85, 3.355, 21.777], [3.36, 1.606, 23.556], [8.579, 6.864, 21.588], [9.774, 3.735, 17.722], [0.606, 6.858, 21.788], [2.912, 3.281, 19.553], [6.768, 3.6, 18.731], [6.768, 6.484, 18.924], [3.361, 8.597, 23.544], [7.32, 6.855, 23.17], [1.839, 4.973, 19.193], [9.986, 5.11, 22.075], [1.972, 6.922, 17.499], [9.879, 6.787, 17.914], [7.314, 3.36, 23.17], [3.327, 6.836, 21.596], [8.602, 6.938, 19.485], [3.125, 10.183, 19.298], [9.986, 8.605, 22.087], [3.32, 10.359, 21.599], [3.321, 3.346, 21.59], [3.359, 5.093, 23.55], [9.986, 1.608, 22.082], [0.919, 1.608, 23.612], [0.916, 5.108, 23.608], [7.317, 10.357, 23.178], [5.833, 8.44, 18.286], [6.994, 8.294, 12.747], [0.598, 3.358, 21.791], [2.071, 10.353, 23.187], [6.17, 8.603, 23.601], [0.599, 10.355, 21.804], [8.726, 3.288, 19.319], [5.557, 5.109, 18.025], [6.165, 5.106, 23.599], [7.457, 8.911, 19.291], [8.606, 5.114, 23.54], [0.594, 8.545, 18.084], [5.766, 1.694, 18.464], [6.282, 0.031, 13.898], [7.664, 1.269, 18.585], [2.069, 6.849, 23.18], [4.368, 0.28, 14.468], [8.35, 6.625, 14.84], [4.729, 1.607, 22.08], [9.87, 8.566, 19.936], [6.167, 1.612, 23.603], [9.766, 1.681, 20.005], [4.493, 8.543, 19.907], [4.737, 8.601, 22.077], [0.674, 5.109, 17.328], [5.845, 10.356, 21.793], [9.986, 10.188, 17.86], [2.07, 3.354, 23.178], [5.852, 6.852, 21.779], [4.675, 1.669, 20.023], [4.308, 3.114, 17.923], [10.249, 1.449, 15.862], [8.263, 4.99, 13.795], [2.08, 0.888, 11.704], [5.557, 10.402, 10.876], [2.455, 8.193, 16.005], [2.194, 1.485, 19.354], [5.987, 3.7, 12.986], [3.817, 9.162, 15.32], [9.808, 8.034, 14.692], [6.718, 5.452, 16.446], [3.961, 1.979, 15.581], [4.482, 6.907, 17.89], [7.331, 3.488, 14.169], [4.127, 5.635, 14.588], [0.587, 8.508, 15.923], [6.888, 5.59, 12.563], [8.347, 10.408, 12.142]]}, "structure_after_r2SCAN": {"cell_angstrom": [10.5, 10.5, 29.0], "elements": "Si Si Si O Si O Si O O O O Si Si Si Si O O Si O Si Si O O Si O Si O O Si O O Si O Si O Si Si O Si Si Si O O O O O O O O Si O O O O Si O O O O O O O O O O O O O O O O O O Hf Hf O O O O O O O O O Hf O O O O O O O O Hf O O O Hf O Hf O O Hf O Hf Hf Hf O O O Hf O O Hf Hf O O Hf O O Hf Hf O O O Hf Hf O O Hf Hf O Hf O O O O Hf Hf O O Hf O O O Tl Ga Ga Tl Ga O Ga O Ga O O O O Ga O O O", "tags": "101111000111011101011101101001101000010001110000010101001001000001010111211112112111222122212111221211221122222222112222112121111211212112121221111111111111111111", "positions_angstrom": [[1.124, 5.724, 14.045], [4.583, 10.281, 6.308], [4.584, 6.244, 10.597], [1.464, 2.284, 12.434], [7.54, 9.477, 13.391], [8.343, 3.789, 10.267], [7.96, 3.932, 8.693], [3.571, 0.845, 5.55], [2.392, 4.998, 7.812], [5.435, 2.413, 11.61], [5.754, 7.036, 9.786], [6.841, 6.485, 15.73], [2.43, 1.911, 6.067], [3.372, 2.856, 16.414], [4.542, 3.244, 10.532], [3.062, 0.732, 10.082], [4.439, 0.126, 7.911], [1.652, 3.69, 11.719], [9.932, 1.533, 7.566], [9.496, 4.682, 11.006], [9.502, 10.169, 11.062], [4.674, 6.837, 12.116], [4.771, 2.489, 9.088], [6.076, 6.733, 12.925], [5.143, 4.74, 10.514], [3.667, 1.329, 8.712], [3.17, 6.424, 9.904], [2.744, 3.464, 5.638], [8.448, 7.494, 6.864], [8.624, 9.18, 14.547], [4.342, 4.075, 13.448], [3.612, 7.319, 6.595], [1.783, 4.849, 12.87], [7.721, 10.218, 6.126], [0.664, 5.128, 5.946], [2.115, 6.365, 8.643], [6.062, 6.389, 8.333], [9.522, 4.565, 12.607], [2.249, 4.91, 6.187], [8.604, 1.15, 8.42], [9.87, 1.815, 5.962], [2.976, 3.525, 10.788], [9.528, 8.656, 10.501], [9.082, 6.157, 10.435], [9.361, 3.34, 5.625], [0.924, 1.578, 5.497], [7.606, 2.42, 8.235], [9.434, 7.773, 8.142], [8.337, 8.736, 5.824], [9.832, 7.348, 9.643], [4.711, 6.505, 7.473], [2.529, 6.362, 14.776], [7.852, 10.403, 7.739], [0.45, 10.414, 11.64], [9.651, 4.77, 6.368], [9.295, 4.494, 7.941], [0.792, 6.714, 9.444], [6.132, 10.405, 5.781], [3.072, 6.178, 5.538], [4.099, 4.308, 16.199], [4.128, 8.732, 6.008], [7.008, 7.414, 7.558], [8.808, 6.131, 6.034], [6.715, 4.896, 8.323], [2.352, 7.602, 7.604], [0.234, 6.939, 13.486], [8.712, 0.802, 5.383], [3.322, 0.033, 12.797], [2.51, 1.845, 7.694], [9.008, 0.732, 9.918], [5.6, 6.559, 14.546], [0.494, 4.151, 10.651], [8.403, 1.1, 23.565], [2.897, 6.283, 19.38], [8.671, 9.9, 19.475], [6.692, 7.795, 16.611], [4.814, 9.866, 18.095], [8.372, 2.85, 21.611], [0.376, 4.977, 15.302], [9.188, 4.592, 20.007], [0.718, 8.086, 23.639], [2.171, 9.141, 17.579], [4.202, 4.554, 19.855], [1.836, 3.057, 16.787], [4.527, 4.588, 22.095], [8.406, 8.092, 23.575], [8.37, 9.839, 21.619], [1.782, 7.998, 19.734], [5.647, 2.841, 21.799], [3.157, 1.092, 23.577], [8.375, 6.35, 21.609], [9.644, 3.246, 17.742], [0.402, 6.344, 21.81], [2.761, 2.807, 19.569], [6.613, 3.109, 18.672], [6.582, 6.0, 18.974], [3.158, 8.083, 23.565], [7.116, 6.341, 23.191], [1.671, 4.467, 19.175], [9.783, 4.596, 22.096], [1.795, 6.448, 17.54], [9.701, 6.289, 17.936], [7.111, 2.845, 23.191], [3.123, 6.321, 21.617], [8.427, 6.425, 19.514], [2.973, 9.705, 19.328], [9.783, 8.091, 22.108], [3.117, 9.845, 21.62], [3.118, 2.832, 21.611], [3.156, 4.579, 23.571], [9.783, 1.093, 22.103], [0.716, 1.094, 23.633], [0.713, 4.594, 23.629], [7.114, 9.843, 23.199], [5.677, 7.958, 18.359], [6.978, 8.041, 12.792], [0.395, 2.843, 21.813], [1.867, 9.839, 23.208], [5.967, 8.089, 23.623], [0.396, 9.841, 21.825], [8.562, 2.777, 19.304], [5.424, 4.642, 18.014], [5.962, 4.592, 23.62], [7.284, 8.391, 19.393], [8.403, 4.6, 23.562], [0.412, 8.029, 18.137], [5.573, 1.211, 18.429], [6.21, -0.239, 13.908], [7.446, 0.762, 18.661], [1.866, 6.335, 23.202], [4.275, -0.058, 14.419], [8.26, 6.342, 14.896], [4.526, 1.093, 22.101], [9.697, 8.046, 19.964], [5.964, 1.098, 23.624], [9.584, 1.172, 20.026], [4.312, 8.04, 19.95], [4.534, 8.087, 22.098], [0.508, 4.645, 17.292], [5.642, 9.842, 21.814], [9.806, 9.679, 17.915], [1.867, 2.839, 23.2], [5.648, 6.338, 21.8], [4.524, 1.185, 20.022], [4.116, 2.66, 17.922], [10.537, 0.697, 15.989], [8.253, 4.723, 13.815], [2.051, 0.743, 11.662], [5.559, 10.292, 10.81], [2.324, 7.861, 16.05], [2.044, 1.008, 19.343], [5.973, 3.491, 12.994], [3.62, 8.865, 15.275], [9.684, 7.732, 14.71], [6.608, 5.104, 16.472], [3.885, 1.579, 15.586], [4.319, 6.448, 17.907], [7.318, 3.225, 14.162], [4.038, 5.324, 14.632], [0.44, 8.117, 15.987], [6.844, 5.357, 12.615], [8.276, 10.244, 12.167]]}, "run_times": ["melt and quench of 2 cells with the learned potential PET-MAD, 64 runs (162 atoms): 3,101 to 7,456 s each on 4 vCPUs (AMD EPYC, Intel Xeon).", "r²SCAN relaxation, 126 runs (162 atoms): 112 to 1,014 s each on 16 vCPUs (AMD EPYC, Intel Xeon).", "HSE06 single point, 4 runs (162 atoms): 435 to 557 s each on 16 vCPUs (AMD EPYC)."]}